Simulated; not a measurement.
{"formula": "Pr3Mn2Sb3O14", "space_group": "R-3m", "property": "infrared spectrum", "method": {"name": "r²SCAN+U (U = 1.7 eV on Mn), from the harmonic vibrations at Γ and the Born charges, with those charges from Berry phases, and with the electronic permittivity in HSE06", "program": "our DFT code", "known_error": "In our tests of r²SCAN on 200 measured infrared and Raman lines of 41 crystals, half of the frequencies were within 1.6% and nine in ten within 7%, soft ones worst, but no intensity was compared with a measurement; none of those tests used our PAW files with 4f in the core or was on a magnet."}, "notes": ["By symmetry, the optical modes are 5A1g + 7Eg, seen in Raman spectra alone; 10A2u + 14Eu, seen in infrared spectra alone; and 4A1u + 2A2g, seen in neither.", "Only a few kinds of bond are examined in naming a mode's motion, so it may also stretch others.", "The lines are at their harmonic, transverse frequencies, and a negative one is imaginary. Stability away from Γ wasn't calculated. Intensities are areas, averaged over directions and for a mole of the formula as it's written. A relative one has the largest as 100, and is null where symmetry forbids the line. Brackets give the direction of the field that is absorbed. Only the main shares of the kinetic energy are given.", "The values leave out spin–orbit coupling.", "The remaining notes are on the crystal's structure and ground state.", "Pr is calculated as trivalent, with its 4f electrons held in the core, so their moment and levels are left out. Its PAW file is pslibrary's, regenerated with an added f projector that was set by agreement with VASP.", "Pr's filled 4f level can really lie above the anions' bands, and narrow the gap greatly.", "In our tests on oxides of divalent Mn or Ni, the gap in r²SCAN with a U was mostly too narrow, by up to 1.8 eV.", "The ground state's values with spin–orbit coupling are our DFT code's without it, plus the changes that VASP finds in r²SCAN+U, since our DFT code can't add it with our PAW files that hold 4f electrons in the core.", "r²SCAN+U can choose the wrong magnetic order, or give one to a crystal that really has none."], "caution": "Some of these results are doubtful; see the notes after them.", "structure": {"cell": {"a": 7.544, "c": 17.688}, "sites": [["Pr", "9d", 0.5, 0, 0.5], ["Mn", "3a", 0, 0, 0], ["Mn", "3b", 0, 0, 0.5], ["Sb", "9e", 0.5, 0, 0], ["O", "6c", 0, 0, 0.1133], ["O", "18h", 0.1314, 0.8686, 0.686], ["O", "18h", 0.1477, 0.8523, 0.4422]], "relaxed_in": "r²SCAN+U (U = 1.7 eV on Mn)", "starting_structure": "a calculated one from the Materials Project"}, "values": {"infrared_active_lines": 24, "strongest_line_cm-1": null, "as_calculated_for_the_unstable_structure": {"strongest_line_cm-1": 316, "its_intensity_km_per_mol": 6586, "total_intensity_km_per_mol": 17265, "highest_polar_longitudinal_frequency_cm-1": 729, "lines": [{"frequency_cm-1": -71, "symmetry": "Eu (⊥ c)", "relative_intensity": 6, "raman_active": false, "kinetic_energy": "Mn 77%"}, {"frequency_cm-1": 78, "symmetry": "A1u", "relative_intensity": null, "raman_active": false, "kinetic_energy": "Pr 87%"}, {"frequency_cm-1": 97, "symmetry": "Eu (⊥ c)", "relative_intensity": 0, "raman_active": false, "kinetic_energy": "Pr 70%"}, {"frequency_cm-1": 113, "symmetry": "Eu (⊥ c)", "relative_intensity": 2, "raman_active": false, "kinetic_energy": "Pr 57%, Sb 36%"}, {"frequency_cm-1": 117, "symmetry": "A2u (∥ c)", "relative_intensity": 2, "raman_active": false, "kinetic_energy": "Mn 38%, Pr 33%, Sb 17%"}, {"frequency_cm-1": 133, "symmetry": "Eu (⊥ c)", "relative_intensity": 3, "raman_active": false, "kinetic_energy": "Pr 73%"}, {"frequency_cm-1": 158, "symmetry": "A1u", "relative_intensity": null, "raman_active": false, "kinetic_energy": "Sb 80%"}, {"frequency_cm-1": 165, "symmetry": "A2u (∥ c)", "relative_intensity": 2, "raman_active": false, "kinetic_energy": "Pr 52%, Mn 33%"}, {"frequency_cm-1": 165, "symmetry": "Eu (⊥ c)", "relative_intensity": 0, "raman_active": false, "kinetic_energy": "Sb 44%, Mn 36%"}, {"frequency_cm-1": 187, "symmetry": "A2u (∥ c)", "relative_intensity": 15, "raman_active": false, "kinetic_energy": "Mn 50%, O 28%"}, {"frequency_cm-1": 197, "symmetry": "Eu (⊥ c)", "relative_intensity": 6, "raman_active": false, "kinetic_energy": "Sb 53%, O 28%"}, {"frequency_cm-1": 203, "symmetry": "Eg", "relative_intensity": null, "raman_active": true, "kinetic_energy": "O 100%"}, {"frequency_cm-1": 232, "symmetry": "Eu (⊥ c)", "relative_intensity": 3, "raman_active": false, "kinetic_energy": "O 36%, Mn 26%, Sb 19%"}, {"frequency_cm-1": 262, "symmetry": "A1g", "relative_intensity": null, "raman_active": true, "kinetic_energy": "O 100%"}, {"frequency_cm-1": 268, "symmetry": "A2u (∥ c)", "relative_intensity": 0, "raman_active": false, "kinetic_energy": "Sb 54%, O 27%"}, {"frequency_cm-1": 277, "symmetry": "A2u (∥ c)", "relative_intensity": 1, "raman_active": false, "kinetic_energy": "Pr 45%, O 30%, Mn 23%"}, {"frequency_cm-1": 295, "symmetry": "Eu (⊥ c)", "relative_intensity": 19, "raman_active": false, "kinetic_energy": "O 87%"}, {"frequency_cm-1": 301, "symmetry": "A2u (∥ c)", "relative_intensity": 0, "raman_active": false, "kinetic_energy": "O 57%, Sb 29%"}, {"frequency_cm-1": 302, "symmetry": "Eg", "relative_intensity": null, "raman_active": true, "kinetic_energy": "O 100%"}, {"frequency_cm-1": 310, "symmetry": "A1u", "relative_intensity": null, "raman_active": false, "kinetic_energy": "O 91%"}, {"frequency_cm-1": 316, "symmetry": "Eu (⊥ c)", "relative_intensity": 100, "raman_active": false, "kinetic_energy": "O 68%, Sb 18%"}, {"frequency_cm-1": 329, "symmetry": "A2g", "relative_intensity": null, "raman_active": false, "kinetic_energy": "O 100%"}, {"frequency_cm-1": 351, "symmetry": "Eu (⊥ c)", "relative_intensity": 0, "raman_active": false, "kinetic_energy": "O 81%"}, {"frequency_cm-1": 352, "symmetry": "Eg", "relative_intensity": null, "raman_active": true, "kinetic_energy": "O 100%"}, {"frequency_cm-1": 363, "symmetry": "Eu (⊥ c)", "relative_intensity": 0, "raman_active": false, "kinetic_energy": "O 95%"}, {"frequency_cm-1": 385, "symmetry": "A1g", "relative_intensity": null, "raman_active": true, "kinetic_energy": "O 100%"}, {"frequency_cm-1": 399, "symmetry": "A2u (∥ c)", "relative_intensity": 25, "raman_active": false, "kinetic_energy": "O 58%, Sb 31%"}, {"frequency_cm-1": 411, "symmetry": "Eg", "relative_intensity": null, "raman_active": true, "kinetic_energy": "O 100%"}, {"frequency_cm-1": 420, "symmetry": "Eu (⊥ c)", "relative_intensity": 7, "raman_active": false, "kinetic_energy": "O 58%, Sb 38%"}, {"frequency_cm-1": 445, "symmetry": "A2u (∥ c)", "relative_intensity": 2, "raman_active": false, "kinetic_energy": "O 91%"}, {"frequency_cm-1": 483, "symmetry": "A2u (∥ c)", "relative_intensity": 6, "raman_active": false, "kinetic_energy": "O 78%, Mn 21%", "motion": "stretches Mn–O"}, {"frequency_cm-1": 487, "symmetry": "A1g", "relative_intensity": null, "raman_active": true, "kinetic_energy": "O 100%"}, {"frequency_cm-1": 494, "symmetry": "Eg", "relative_intensity": null, "raman_active": true, "kinetic_energy": "O 100%"}, {"frequency_cm-1": 522, "symmetry": "A1g", "relative_intensity": null, "raman_active": true, "kinetic_energy": "O 100%", "motion": "stretches Mn–O"}, {"frequency_cm-1": 572, "symmetry": "Eg", "relative_intensity": null, "raman_active": true, "kinetic_energy": "O 100%", "motion": "stretches Sb–O"}, {"frequency_cm-1": 575, "symmetry": "A2g", "relative_intensity": null, "raman_active": false, "kinetic_energy": "O 100%", "motion": "stretches Sb–O"}, {"frequency_cm-1": 631, "symmetry": "Eu (⊥ c)", "relative_intensity": 30, "raman_active": false, "kinetic_energy": "O 93%", "motion": "stretches Sb–O"}, {"frequency_cm-1": 633, "symmetry": "A2u (∥ c)", "relative_intensity": 28, "raman_active": false, "kinetic_energy": "O 88%", "motion": "stretches Sb–O"}, {"frequency_cm-1": 683, "symmetry": "Eu (⊥ c)", "relative_intensity": 5, "raman_active": false, "kinetic_energy": "O 91%", "motion": "stretches Sb–O"}, {"frequency_cm-1": 691, "symmetry": "A1u", "relative_intensity": null, "raman_active": false, "kinetic_energy": "O 97%", "motion": "stretches Sb–O"}, {"frequency_cm-1": 700, "symmetry": "A1g", "relative_intensity": null, "raman_active": true, "kinetic_energy": "O 100%", "motion": "stretches Sb–O"}, {"frequency_cm-1": 749, "symmetry": "Eg", "relative_intensity": null, "raman_active": true, "kinetic_energy": "O 100%", "motion": "stretches Sb–O"}]}}, "ground_state": {"method": "r²SCAN+U", "program": "our DFT code", "energy_above_hull_meV_per_atom": 0, "magnetic_order_without_4f_moments": "ferrimagnetic", "kind_of_order_is_decided_in_this_method": false}, "notes_on_the_results": {"notes": ["The field's k-mesh was a little too coarse. So HSE06's response is corrected by half of the change that PBEsol+U shows from that mesh to a converged one, since HSE06's electronic permittivity changed by about that share in our tests. Uncorrected, the mean electronic permittivity is 3.93. In our tests HSE06's electronic permittivity was 5% below the measured one in MnO, and 7 to 25% below PBEsol+U's in four oxides.", "No line or strength counts as a value, since the structure is unstable.", "The Born charges, as means over directions and each element's atoms, are 4.07 for Pr, 2.51 for Mn, 4.88 for Sb and −2.28 for O. A line's dipole needn't follow from the mean Born charges, since their principal values run from −3.17 to −1.66 for O.", "An imaginary frequency means that in r²SCAN+U the crystal would distort along that vibration. Moving the atoms along the vibration at 71i cm⁻¹ would lower the space group to Cm or C2, or further, depending on how its components are combined.", "The remaining notes are on the crystal's structure and ground state.", "The magnetic order is undecided, since the lowest states are too close to rank with confidence."]}, "run_times": {"this_property": ["Our DFT code, r²SCAN+U finite-difference Γ-point phonons with their ground state (22 atoms, 4×4×4 k-mesh, spin-polarised): 4.5 min on 16 vCPUs (AMD EPYC).", "Our DFT code, r²SCAN+U single point with Berry-phase polarisation (22 atoms, 4×4×4 k-mesh, spin-polarised): 32 s on 4 vCPUs (Intel Xeon).", "Our DFT code, r²SCAN+U single point with Berry-phase polarisation, 16 runs (22 atoms, 4×4×4 k-mesh, spin-polarised): 12 to 54 s each on 16 vCPUs, summing to 6.9 min.", "Our DFT code, HSE06 single point (22 atoms, 16 k-points, spin-polarised): 90 s on 16 vCPUs (AMD EPYC).", "Our DFT code, HSE06 DFPT permittivity and Born charges with their ground state (22 atoms, 16 k-points, spin-polarised): 6.9 min on 32 vCPUs (Intel Xeon).", "Our DFT code, PBEsol+U single point, 2 runs (22 atoms, spin-polarised): 30 s (50 k-points) and 80 s (5×5×5 k-mesh) on 4 vCPUs.", "Our DFT code, PBEsol+U single point with band energies (22 atoms, 5×5×5 k-mesh, bands at 33 k-points, spin-polarised): 34 s on 16 vCPUs (Intel Xeon).", "Our DFT code, PBEsol+U single point with band energies (22 atoms, 5×5×5 k-mesh, bands at 4 k-points, spin-polarised): 82 s on 4 vCPUs (Intel Xeon).", "Our DFT code, PBEsol+U DFPT permittivity and Born charges with their ground state, 2 runs (22 atoms, spin-polarised): 54 s (16 k-points) and 3.6 min (80 k-points, 96-point k-mesh for the field's response in a reduced basis) on 16 vCPUs (AMD EPYC).", "Together these used 8.7 vCPU-hours."]}}